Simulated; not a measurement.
{"formula": "WCoSi", "space_group": "Pnma", "property": "plasma frequency and Fermi velocity", "method": {"name": "r²SCAN", "program": "The DFT code and BoltzTraP2 26.3.1", "known_error": "In our tests on 28 metals, its plasma frequencies missed the measured ones by 13% in the median and were mostly too high, most of all in the magnets Fe and FeSn, at 1.7 and 2.6 times the measured."}, "notes": ["BoltzTraP2 interpolated the bands from 2772 irreducible k-points. The sums over the Fermi surface are at 300 K, without spin–orbit coupling. The plasma frequency is Drude's, unscreened. All electrons are taken to have one mean free path λ, which isn't calculated. Correlations that make electrons heavier are left out.", "These are the figures of the magnetic order that is given, and can change much with that order.", "The remaining notes are on the crystal's structure and ground state.", "r²SCAN puts the magnetic metals Cr, Fe and Co too low in energy beside many of their compounds, so one that has been made can seem unstable, most of all where that element is among its competing phases."], "caution": "The crystal's structure or ground state is in some doubt; see the notes after the results.", "values": {"plasma_frequency_eV": 2.1, "rms_fermi_velocity_1e5_m_per_s": 2.14, "resistivity_times_mean_free_path_1e-16_ohm_m2": 25.5, "lowest_plasma_frequency_eV": 1.97, "highest_plasma_frequency_eV": 2.2, "resistivity_times_mean_free_path_along_best_axis_1e-16_ohm_m2": 23.8, "resistivity_times_mean_free_path_along_worst_axis_1e-16_ohm_m2": 29.1}, "structure": {"cell": {"a": 6.037, "b": 3.574, "c": 6.876}, "sites": [["W", "4c", 0.0242, 0.25, 0.1681], ["Co", "4c", 0.1471, 0.25, 0.5623], ["Si", "4c", 0.2794, 0.25, 0.876]], "relaxed_in": "r²SCAN", "starting_structure": "a calculated one from the Open Quantum Materials Database"}, "ground_state": {"method": "r²SCAN", "program": "dft", "energy_above_hull_meV_per_atom": 85, "magnetic_order": "antiferromagnetic", "kind_of_order_is_decided_in_this_method": false}, "notes_on_the_results": {"notes": ["The plasma frequency is 2.20 eV along b, 2.12 along c and 1.97 along a, with a root mean square of 2.10. On their own k-mesh, these sums have 0.46 states per eV and atom at the Fermi level.", "The resistivity times λ is 23.8 × 10⁻¹⁶ Ω m² along b, 24.1 along c and 29.1 along a, with a harmonic mean of 25.5.", "The remaining notes are on the crystal's structure and ground state.", "The crystal lies 85 meV per atom above another structure of this formula, one from our own calculations in space group Ama2.", "The magnetic order is undecided, since the lowest states are too close to rank with confidence. DFT often gives a metal weak moments that the real one lacks, so this one's may not be real."]}, "run_times": {"this_property": ["r²SCAN single point with band energies, 12 runs (12 atoms, 588 k-points, spin-polarised): from 30 s (bands at 143 k-points) to 48 s (bands at 555 k-points) on 16 vCPUs (AMD EPYC), summing to 7.8 min.", "BoltzTraP2, band interpolation and Boltzmann transport, 4 runs (12 atoms, 12 bands): from 3 s (143 irreducible k-points) to 46 s (2,772 irreducible k-points) on 4 vCPUs (AMD EPYC), summing to 60 s.", "Together these used 2.1 vCPU-hours."]}}